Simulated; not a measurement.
{"formula": "YPd14Sn", "space_group": "P4/mmm", "property": "plasma frequency and Fermi velocity", "method": {"name": "r²SCAN", "program": "The DFT code and BoltzTraP2 26.3.1", "known_error": "In our tests on 28 metals, its plasma frequencies missed the measured ones by 13% in the median and were mostly too high, most of all in the magnets Fe and FeSn, at 1.7 and 2.6 times the measured."}, "notes": ["BoltzTraP2 interpolated the bands from 3600 irreducible k-points. The sums over the Fermi surface are at 300 K, without spin–orbit coupling. The plasma frequency is Drude's, unscreened. All electrons are taken to have one mean free path λ, which isn't calculated. Correlations that make electrons heavier are left out."], "structure": {"cell": {"a": 5.644, "c": 7.904}, "sites": [["Y", "1a", 0, 0, 0], ["Pd", "1b", 0, 0, 0.5], ["Pd", "1d", 0.5, 0.5, 0.5], ["Pd", "2e", 0, 0.5, 0.5], ["Pd", "2f", 0, 0.5, 0], ["Pd", "8r", 0.2523, 0.2523, 0.2548], ["Sn", "1c", 0.5, 0.5, 0]], "relaxed_in": "r²SCAN", "starting_structure": "a calculated one from the Alexandria database"}, "values": {"plasma_frequency_eV": 3.61, "rms_fermi_velocity_1e5_m_per_s": 2.83, "resistivity_times_mean_free_path_1e-16_ohm_m2": 12.4, "lowest_plasma_frequency_eV": 3.17, "highest_plasma_frequency_eV": 3.8, "resistivity_times_mean_free_path_along_best_axis_1e-16_ohm_m2": 11.5, "resistivity_times_mean_free_path_along_worst_axis_1e-16_ohm_m2": 14.8}, "ground_state": {"method": "r²SCAN", "program": "dft", "energy_above_hull_meV_per_atom": 25, "magnetic_order": "none"}, "notes_on_the_results": {"notes": ["The plasma frequency is 3.80 eV in the ab plane and 3.17 along c, with a root mean square of 3.61. On their own k-mesh, these sums have 0.98 states per eV and atom at the Fermi level.", "The resistivity times λ is 11.5 × 10⁻¹⁶ Ω m² in the ab plane and 14.8 along c, with a harmonic mean of 12.4."]}, "run_times": {"this_property": ["r²SCAN single point with band energies, 19 runs (16 atoms, 245 k-points): from 16 s (bands at 40 k-points) to 70 s (bands at 320 k-points) on 16 vCPUs, summing to 14 min.", "BoltzTraP2, band interpolation and Boltzmann transport, 5 runs (16 atoms, 15 bands): from 4 s (40 irreducible k-points) to 16 s (1,326 irreducible k-points) on 4 vCPUs (AMD EPYC), summing to 40 s.", "BoltzTraP2, band interpolation and Boltzmann transport (16 atoms, 15 bands, 3,600 irreducible k-points): 98 s on 32 vCPUs (Intel Xeon).", "Together these used 4.6 vCPU-hours."]}}